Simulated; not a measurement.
{"formula": "Ni21InB20", "space_group": "Pm-3m", "property": "Raman spectrum", "method": {"name": "harmonic modes at Γ, from force constants by perturbation theory in r²SCAN", "program": "The DFT code, with our own scripts for the modes and their symmetries", "known_error": "In our tests on 8 metals, half of 23 measured Raman lines were met within 2.1%, but three were 13 to 15% off."}, "notes": ["Only a few kinds of bond are examined in naming a mode's motion, so it may also stretch others.", "The lines' areas aren't calculated.", "The k-points can move a metal's low modes far: in our tests a denser mesh raised one by half in one metal, and made a large imaginary one real in another."], "caution": "Some of these results are doubtful; see the notes after them.", "structure": {"cell": {"a": 7.114}, "sites": [["Ni", "3c", 0, 0.5, 0.5], ["Ni", "6e", 0.2677, 0, 0], ["Ni", "12j", 0.5, 0.2102, 0.2102], ["In", "1b", 0.5, 0.5, 0.5], ["B", "8g", 0.2072, 0.2072, 0.2072], ["B", "12i", 0, 0.3017, 0.3017]], "relaxed_in": "r²SCAN", "starting_structure": "a measured one from the Crystallography Open Database"}, "values": {"lines_allowed_by_symmetry": 17, "strongest_line_cm-1": null, "strongest_line_percent_of_area": null, "strongest_line_efficiency_1e-9_per_cm_per_sr": null, "total_efficiency_1e-9_per_cm_per_sr": null, "lines": [{"frequency_cm-1": 120, "symmetry": "Eg", "kinetic_energy_and_motion": "Ni 100%"}, {"frequency_cm-1": 122, "symmetry": "A1g", "kinetic_energy_and_motion": "Ni 100%"}, {"frequency_cm-1": 123, "symmetry": "T2g", "kinetic_energy_and_motion": "Ni 99%"}, {"frequency_cm-1": 163, "symmetry": "Eg", "kinetic_energy_and_motion": "Ni 99%"}, {"frequency_cm-1": 166, "symmetry": "T2g", "kinetic_energy_and_motion": "Ni 88%"}, {"frequency_cm-1": 202, "symmetry": "A1g", "kinetic_energy_and_motion": "Ni 100%"}, {"frequency_cm-1": 214, "symmetry": "Eg", "kinetic_energy_and_motion": "Ni 99%"}, {"frequency_cm-1": 264, "symmetry": "T2g", "kinetic_energy_and_motion": "Ni 98%"}, {"frequency_cm-1": 501, "symmetry": "Eg", "kinetic_energy_and_motion": "B 98%; bends B₂₀ groups"}, {"frequency_cm-1": 507, "symmetry": "T2g", "kinetic_energy_and_motion": "B 88%; bends B₂₀ groups"}, {"frequency_cm-1": 534, "symmetry": "T2g", "kinetic_energy_and_motion": "B 99%; bends B₂₀ groups"}, {"frequency_cm-1": 555, "symmetry": "A1g", "kinetic_energy_and_motion": "B 99%; bends B₂₀ groups"}, {"frequency_cm-1": 584, "symmetry": "Eg", "kinetic_energy_and_motion": "B 99%; bends B₂₀ groups"}, {"frequency_cm-1": 688, "symmetry": "T2g", "kinetic_energy_and_motion": "B 99%; stretches B–B"}, {"frequency_cm-1": 710, "symmetry": "A1g", "kinetic_energy_and_motion": "B 100%; stretches B–B symmetrically"}, {"frequency_cm-1": 807, "symmetry": "Eg", "kinetic_energy_and_motion": "B 100%; stretches B–B"}, {"frequency_cm-1": 815, "symmetry": "T2g", "kinetic_energy_and_motion": "B 100%; stretches B–B"}], "optical_modes_by_where_symmetry_allows_them": {"Raman": "4A1g + 6Eg + 7T2g", "infrared": "12T1u", "neither Raman nor infrared": "2A2g + 3A2u + 3Eu + 6T1g + 7T2u"}}, "ground_state": {"method": "r²SCAN", "program": "dft", "energy_above_hull_meV_per_atom": 5, "magnetic_order": "none"}, "notes_on_the_results": {"notes": ["In r²SCAN the crystal has no gap, so any laser would be in resonance.", "A separate calculation of its harmonic spectrum, by frozen waves, found no imaginary mode at its own wavevectors."]}, "run_times": {"this_property": ["r²SCAN DFPT Γ-point phonons with their ground state (42 atoms, 256 k-points): 5.5 h on 16 vCPUs (Intel Xeon)."]}}